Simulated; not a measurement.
{"formula": "CeThPt6", "space_group": "P4/mmm", "property": "electric field gradients and quadrupole couplings", "method": {"name": "r²SCAN", "program": "dft", "known_error": "These runs use the DFT code's usual PAW data, as the ground state did."}, "notes": ["The gradients are for atoms at rest. Vzz is the tensor's principal value of largest size. A site's number counts its element's sites in the structure's order.", "Spin–orbit coupling is left out, which can move the gradients at and beside Ce, Th and Pt. In our tests it moved some heavy elements' by next to nothing, and Bi's in Bi₂Se₃ by over half.", "The gradients are those of the magnetic state, whose order, uneven filling of the orbitals or slight distortion can give a site a gradient or an asymmetry that the structure's symmetry forbids. Where it makes a site's atoms differ, the largest is given.", "The remaining notes are on the crystal's structure and ground state.", "r²SCAN leaves the 4f electron of trivalent Ce at the Fermi level, which can make an insulator a metal. A partly filled 4f shell has several states in r²SCAN, and a calculation can end in one that is up to 0.1 eV per atom above the lowest.", "r²SCAN can give a metal moments that are too large, or that the real one lacks, and can choose the wrong order."], "caution": "Some of these results are doubtful; see the notes after them.", "structure": {"cell": {"a": 4.188, "c": 8.367}, "sites": [["Ce", "1a", 0, 0, 0], ["Th", "1b", 0, 0, 0.5], ["Pt", "1c", 0.5, 0.5, 0], ["Pt", "1d", 0.5, 0.5, 0.5], ["Pt", "4i", 0, 0.5, 0.2482]], "relaxed_in": "r²SCAN", "starting_structure": "a calculated one from the Alexandria database"}, "values": {"sites": {"Ce": {"Vzz_1e21_V_per_m2": null}, "Th": {"Vzz_1e21_V_per_m2": null}, "Pt1": {"Vzz_1e21_V_per_m2": -15.6, "asymmetry": 0.0, "Vzz_axis": "along c"}, "Pt2": {"Vzz_1e21_V_per_m2": -16.5, "asymmetry": 0.0, "Vzz_axis": "along c"}, "Pt3": {"Vzz_1e21_V_per_m2": -16.0, "asymmetry": 0.05, "Vzz_axis": "at right angles to c"}}}, "ground_state": {"method": "r²SCAN", "program": "dft", "energy_above_hull_meV_per_atom": 3, "magnetic_order": "antiferromagnetic"}, "notes_on_the_results": {"notes": ["In 10²¹ V/m², Vzz comes out as −0.16 (asymmetry 0.00) at Ce. That isn't given as a value, since the f shell may be partly filled, and this calculation can't be relied on for which of its orbitals are filled.", "In 10²¹ V/m², Vzz comes out as +0.28 (asymmetry 0.00) at Th. That isn't given as a value, since it changes much with the k-points.", "The gradient at Pt1, Pt2 and Pt3 is what is left of large parts that cancel.", "We haven't compared a gradient at Pt1, Pt2 and Pt3 with measurement, so the known error doesn't cover it."]}, "run_times": {"this_property": ["r²SCAN single point with electric field gradients, 2 runs (16 atoms, 676 k-points, spin-polarised): 2.6 to 3.6 min each on 16 vCPUs (Intel Xeon).", "r²SCAN single point with electric field gradients on a coarser k-mesh as a check (16 atoms, 288 k-points, spin-polarised): 3.4 min on 4 vCPUs (Intel Xeon).", "Together these used 1.9 vCPU-hours."]}}